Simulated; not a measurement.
{"formula": "NaVSe2", "space_group": "R-3m", "property": "magnetocrystalline anisotropy and orbital moments", "method": {"name": "r²SCAN with spin–orbit coupling, in the projected form, by second variation, summed by tetrahedra", "program": "dft", "known_error": "On 20 ferromagnetic metals in our tests, given their measured structures and orders, it had the measured easy direction for 16 and the anisotropy constant within a factor of two for 10, but another order can reverse its sign. r²SCAN has no unique form for spins that can tilt. On 60 random magnets with small cells, in the DFT code but with smearing, older PAW data and coarser k-meshes, the spin–orbit part in its multicollinear form, which we trust less, differed from the projected form's by a median of 21%, and had the other sign for 6. In the projected form, second variation came within 10% of self-consistent runs for 56 of the 58 of those that had both."}, "notes": ["These values belong to the calculated collinear order, which may well not be the real one, and another order would have others.", "The anisotropy field is 2K/M, the magnetic hardness is √(K/μ₀M²), and the bound on the energy product is for a coercivity as large as that field.", "The anisotropy is for 0 K, and includes the dipolar energy. We haven't tested the orbital moments against measurements.", "The remaining notes are on the crystal's structure and ground state.", "Without a U, r²SCAN can turn an insulating sulfide or selenide with moments into a metal, as r²SCAN did GaV₄S₈ in our tests, though most such metals had no gap in HSE06 either.", "r²SCAN can give a metal moments that are too large, or that the real one lacks, and can choose the wrong order."], "caution": "The crystal's structure or ground state is in some doubt; see the notes after the results.", "values": {"anisotropy_constant_MJ_per_m3": 0.45, "anisotropy_energy_meV_per_magnetic_atom": 0.23, "easy_axis": "[123]", "hard_axis": "[0.50 1 −0.02]", "direction_is_clear_of_the_k_point_error": true, "anisotropy_field_T": 4.0, "magnetic_hardness_parameter": 2.69, "bound_on_the_energy_product_kJ_per_m3": 15, "spin_magnetisation_T": 0.28, "orbital_moments_μB": {"spins along [123]": {"V": -0.045, "Se": 0.009}, "spins along a": {"V": -0.036, "Se": 0.005}}}, "structure": {"cell": {"a": 3.754, "c": 20.597}, "sites": [["Na", "3a", 0, 0, 0], ["V", "3b", 0, 0, 0.5], ["Se", "6c", 0, 0, 0.2361]], "relaxed_in": "r²SCAN", "starting_structure": "a calculated one from the Materials Project"}, "ground_state": {"method": "r²SCAN", "program": "dft", "energy_above_hull_meV_per_atom": 0, "magnetic_order": "ferromagnetic", "kind_of_order_is_decided_in_this_method": false}, "notes_on_the_results": {"notes": ["Spin–orbit coupling is added to the collinear state by second variation. In r²SCAN the spin moments within atomic spheres are V 1.90, Se −0.07 μB.", "The easiest direction is [123]. Spins along a cost 0.234 meV per magnetic atom more, and along [0.50 1 −0.02], the hardest, 0.499. The barrier between the first two is K = 0.45 MJ/m³, to within about 0.03 from the k-points and how they are summed. The order has less symmetry than the crystal, and these directions are for one of its domains.", "In meV per magnetic atom, the energy along a less that along [123] is made of +0.219 from spin–orbit coupling in second variation with smearing, +0.033 from removing the smearing and −0.019 from the dipolar fields between the atoms (without a sample's shape). Half the change in each element's spin–orbit energy is Na +0.000, V +0.072, Se +0.145. That splits what two elements cause together equally between them, and would add up to the first part if second order were exact.", "Orbital moments are means over a site's atoms, projected on orthogonalised (Löwdin) atomic orbitals, in second variation, and positive where parallel to the atom's spin.", "The dipolar part is summed over the spin density of the run without spin–orbit coupling. It leaves out each atom's field on itself, taking an atom to be all the points that lie nearest to it. With touching spheres as the atoms, it would be −0.017 meV per magnetic atom, in place of −0.019.", "In its projected form, r²SCAN sees the spin density only along the direction that is being tested, so a tilt of the spins away from that direction has no exchange field.", "The finest k-mesh has 2,160 points. The directions' energies are summed on it by tetrahedra, which have no smearing but converge more slowly with the k-mesh. The density, the spin and orbital moments and the elements' shares have a Gaussian smearing of 0.1 eV. The PAW data and the cutoff, of 495 eV, are the defaults of the DFT code.", "The remaining notes are on the crystal's structure and ground state.", "The magnetic order is undecided, since an order that lay near or below parallel spins in rougher runs has no final run on this structure.", "A distortion to a lower symmetry strains the crystal by up to 1.4%, which is averaged out in the structure that is given."]}, "run_times": {"this_property": ["r²SCAN single point (8 atoms, 270 k-points, spin-polarised): 78 s on 4 vCPUs (Intel Xeon).", "NumPy and SciPy, dipolar sum over the spin density: 4 s on 4 vCPUs (Intel Xeon).", "r²SCAN single point with force-theorem magnetic anisotropy, continued from the converged state (8 atoms, 270 k-points, 2,160-point k-mesh for the non-self-consistent bands, spin-polarised): 8.3 min on 4 vCPUs (Intel Xeon).", "Together these used 39 vCPU-minutes."]}}